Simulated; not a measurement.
{"formula": "Ta2O5", "space_group": "Pmmn", "property": "shifts of the vibrations at Γ with pressure", "method": {"name": "harmonic modes at Γ, from force constants by perturbation theory in r²SCAN, in cells with 2% less and more volume, with the shape and atoms relaxed", "program": "The DFT code, with our own scripts for the modes and their slopes", "known_error": "In our tests on 14 insulators without moments, half of 62 measured slopes, all under 10 cm⁻¹ per GPa, were met within 0.4, and nine in ten within 1.1."}, "notes": ["A Grüneisen parameter is −d ln ν/d ln V, and a slope is that times the frequency over the bulk modulus, both at zero pressure and 0 K.", "Under 50 cm⁻¹ neither a Grüneisen parameter nor a slope counts as a value, since a small error in the forces can change them much.", "In our tests, two codes' Grüneisen parameters differed by up to 0.15 for lines above 170 cm⁻¹, and mostly by up to 0.4 for those from 90 to 150, and none under 90 was compared. For a line near 90 cm⁻¹ that pressure softens fast, they were −5.9 and −4.4.", "Polar modes are taken at their transverse frequencies.", "The values leave out spin–orbit coupling.", "The remaining notes are on the crystal's structure and ground state.", "The gap in r²SCAN is typically 20 to 30% too narrow, by our tests."], "caution": "Some of these results are doubtful; see the notes after them.", "values": {"highest_mode_slope_cm-1_per_GPa": 7.3, "highest_mode_gruneisen_parameter": 1.55, "least_gruneisen_parameter_of_modes_from_50_cm-1": null, "modes": [{"frequency_cm-1": 27, "symmetry": "Au", "allowed_in": "neither Raman nor infrared", "gruneisen_parameter": null, "slope_cm-1_per_GPa": null, "kinetic_energy_and_motion": "Ta 76%, O 24%"}, {"frequency_cm-1": 51, "symmetry": "Ag", "allowed_in": "Raman", "gruneisen_parameter": -10.2, "slope_cm-1_per_GPa": -2.4, "kinetic_energy_and_motion": "Ta 95%"}, {"frequency_cm-1": 51, "symmetry": "B2u", "allowed_in": "infrared", "gruneisen_parameter": -5.3, "slope_cm-1_per_GPa": -1.3, "kinetic_energy_and_motion": "Ta 92%"}, {"frequency_cm-1": 57, "symmetry": "B3g", "allowed_in": "Raman", "gruneisen_parameter": -12.6, "slope_cm-1_per_GPa": -3.3, "kinetic_energy_and_motion": "Ta 97%"}, {"frequency_cm-1": 89, "symmetry": "B2g", "allowed_in": "Raman", "gruneisen_parameter": -3.3, "slope_cm-1_per_GPa": -1.4, "kinetic_energy_and_motion": "Ta 79%, O 21%"}, {"frequency_cm-1": 107, "symmetry": "B1g", "allowed_in": "Raman", "gruneisen_parameter": 0.9, "slope_cm-1_per_GPa": 0.5, "kinetic_energy_and_motion": "Ta 98%"}, {"frequency_cm-1": 109, "symmetry": "B3u", "allowed_in": "infrared", "gruneisen_parameter": -13.9, "slope_cm-1_per_GPa": -7.1, "kinetic_energy_and_motion": "O 97%"}, {"frequency_cm-1": 145, "symmetry": "B3g", "allowed_in": "Raman", "gruneisen_parameter": 1.2, "slope_cm-1_per_GPa": 0.8, "kinetic_energy_and_motion": "Ta 80%, O 20%"}, {"frequency_cm-1": 147, "symmetry": "B2g", "allowed_in": "Raman", "gruneisen_parameter": -5.8, "slope_cm-1_per_GPa": -4.0, "kinetic_energy_and_motion": "O 84%, Ta 16%"}, {"frequency_cm-1": 157, "symmetry": "Au", "allowed_in": "neither Raman nor infrared", "gruneisen_parameter": -6.0, "slope_cm-1_per_GPa": -4.4, "kinetic_energy_and_motion": "O 79%, Ta 21%"}, {"frequency_cm-1": 182, "symmetry": "B1u", "allowed_in": "infrared", "gruneisen_parameter": 0.25, "slope_cm-1_per_GPa": 0.2, "kinetic_energy_and_motion": "Ta 63%, O 37%"}, {"frequency_cm-1": 188, "symmetry": "B2u", "allowed_in": "infrared", "gruneisen_parameter": -4.06, "slope_cm-1_per_GPa": -3.6, "kinetic_energy_and_motion": "O 87%"}, {"frequency_cm-1": 189, "symmetry": "B1g", "allowed_in": "Raman", "gruneisen_parameter": -4.9, "slope_cm-1_per_GPa": -4.3, "kinetic_energy_and_motion": "O 99%"}, {"frequency_cm-1": 211, "symmetry": "B1u", "allowed_in": "infrared", "gruneisen_parameter": -8.0, "slope_cm-1_per_GPa": -7.9, "kinetic_energy_and_motion": "O 80%, Ta 20%"}, {"frequency_cm-1": 216, "symmetry": "B3u", "allowed_in": "infrared", "gruneisen_parameter": -2.86, "slope_cm-1_per_GPa": -2.9, "kinetic_energy_and_motion": "O 87%"}, {"frequency_cm-1": 219, "symmetry": "Ag", "allowed_in": "Raman", "gruneisen_parameter": 0.17, "slope_cm-1_per_GPa": 0.2, "kinetic_energy_and_motion": "O 58%, Ta 42%"}, {"frequency_cm-1": 229, "symmetry": "B2g", "allowed_in": "Raman", "gruneisen_parameter": -2.99, "slope_cm-1_per_GPa": -3.2, "kinetic_energy_and_motion": "O 96%"}, {"frequency_cm-1": 253, "symmetry": "B2u", "allowed_in": "infrared", "gruneisen_parameter": -4.45, "slope_cm-1_per_GPa": -5.3, "kinetic_energy_and_motion": "O 93%"}, {"frequency_cm-1": 256, "symmetry": "Ag", "allowed_in": "Raman", "gruneisen_parameter": -3.74, "slope_cm-1_per_GPa": -4.5, "kinetic_energy_and_motion": "O 95%"}, {"frequency_cm-1": 257, "symmetry": "B3g", "allowed_in": "Raman", "gruneisen_parameter": -1.79, "slope_cm-1_per_GPa": -2.1, "kinetic_energy_and_motion": "O 87%"}, {"frequency_cm-1": 281, "symmetry": "B3g", "allowed_in": "Raman", "gruneisen_parameter": -2.41, "slope_cm-1_per_GPa": -3.2, "kinetic_energy_and_motion": "O 97%"}, {"frequency_cm-1": 282, "symmetry": "Ag", "allowed_in": "Raman", "gruneisen_parameter": -0.26, "slope_cm-1_per_GPa": -0.3, "kinetic_energy_and_motion": "Ta 51%, O 49%"}, {"frequency_cm-1": 285, "symmetry": "B1u", "allowed_in": "infrared", "gruneisen_parameter": -1.49, "slope_cm-1_per_GPa": -2.0, "kinetic_energy_and_motion": "O 80%, Ta 20%"}, {"frequency_cm-1": 300, "symmetry": "Ag", "allowed_in": "Raman", "gruneisen_parameter": -1.63, "slope_cm-1_per_GPa": -2.3, "kinetic_energy_and_motion": "O 100%"}, {"frequency_cm-1": 325, "symmetry": "B1u", "allowed_in": "infrared", "gruneisen_parameter": -0.95, "slope_cm-1_per_GPa": -1.4, "kinetic_energy_and_motion": "O 100%"}, {"frequency_cm-1": 371, "symmetry": "B2u", "allowed_in": "infrared", "gruneisen_parameter": 1.59, "slope_cm-1_per_GPa": 2.8, "kinetic_energy_and_motion": "O 95%; stretches Ta–O"}, {"frequency_cm-1": 479, "symmetry": "B3g", "allowed_in": "Raman", "gruneisen_parameter": 1.19, "slope_cm-1_per_GPa": 2.7, "kinetic_energy_and_motion": "O 99%; stretches Ta–O"}, {"frequency_cm-1": 499, "symmetry": "Ag", "allowed_in": "Raman", "gruneisen_parameter": 1.08, "slope_cm-1_per_GPa": 2.5, "kinetic_energy_and_motion": "O 95%; stretches Ta–O"}, {"frequency_cm-1": 526, "symmetry": "Au", "allowed_in": "neither Raman nor infrared", "gruneisen_parameter": 3.05, "slope_cm-1_per_GPa": 7.5, "kinetic_energy_and_motion": "O 97%; stretches Ta–O"}, {"frequency_cm-1": 526, "symmetry": "B3u", "allowed_in": "infrared", "gruneisen_parameter": 3.03, "slope_cm-1_per_GPa": 7.5, "kinetic_energy_and_motion": "O 97%; stretches Ta–O"}, {"frequency_cm-1": 552, "symmetry": "B1u", "allowed_in": "infrared", "gruneisen_parameter": 1.03, "slope_cm-1_per_GPa": 2.7, "kinetic_energy_and_motion": "O 86%; stretches Ta–O"}, {"frequency_cm-1": 563, "symmetry": "B3g", "allowed_in": "Raman", "gruneisen_parameter": null, "slope_cm-1_per_GPa": null, "kinetic_energy_and_motion": "O 98%; stretches Ta–O"}, {"frequency_cm-1": 576, "symmetry": "Ag", "allowed_in": "Raman", "gruneisen_parameter": null, "slope_cm-1_per_GPa": null, "kinetic_energy_and_motion": "O 99%; stretches Ta–O"}, {"frequency_cm-1": 581, "symmetry": "B2u", "allowed_in": "infrared", "gruneisen_parameter": null, "slope_cm-1_per_GPa": null, "kinetic_energy_and_motion": "O 99%; stretches Ta–O"}, {"frequency_cm-1": 595, "symmetry": "B1u", "allowed_in": "infrared", "gruneisen_parameter": null, "slope_cm-1_per_GPa": null, "kinetic_energy_and_motion": "O 99%; stretches Ta–O"}, {"frequency_cm-1": 678, "symmetry": "B2g", "allowed_in": "Raman", "gruneisen_parameter": 1.98, "slope_cm-1_per_GPa": 6.3, "kinetic_energy_and_motion": "O 99%; stretches Ta–O"}, {"frequency_cm-1": 678, "symmetry": "B1g", "allowed_in": "Raman", "gruneisen_parameter": 1.98, "slope_cm-1_per_GPa": 6.3, "kinetic_energy_and_motion": "O 99%; stretches Ta–O"}, {"frequency_cm-1": 860, "symmetry": "B2u", "allowed_in": "infrared", "gruneisen_parameter": 1.75, "slope_cm-1_per_GPa": 7.0, "kinetic_energy_and_motion": "O 99%; stretches Ta–O"}, {"frequency_cm-1": 1005, "symmetry": "B3g", "allowed_in": "Raman", "gruneisen_parameter": 1.55, "slope_cm-1_per_GPa": 7.3, "kinetic_energy_and_motion": "O 96%; stretches Ta–O"}], "bulk_modulus_GPa": 214, "percent_change_of_axes_for_1_percent_of_volume": {"a": 0.33, "b": 0.27, "c": 0.4}}, "structure": {"origin_choice": 2, "cell": {"a": 3.837, "b": 13.004, "c": 3.876}, "sites": [["Ta", "4e", 0.25, 0.1041, 0.0299], ["O", "2a", 0.25, 0.25, 0.0062], ["O", "4e", 0.25, 0.1008, 0.5095], ["O", "4e", 0.25, 0.5649, 0.9973]], "relaxed_in": "r²SCAN", "starting_structure": "a calculated one from the Materials Project"}, "ground_state": {"method": "r²SCAN", "program": "dft", "energy_above_hull_meV_per_atom": 14, "magnetic_order": "none"}, "notes_on_the_results": {"notes": ["The lines at 563, 576, 581 and 595 cm⁻¹ move too unevenly on the two sides to have a single slope. Squeezing and stretching give Grüneisen parameters of 0.13 and −0.43 at 563 cm⁻¹; 0.13 and −0.35 at 576 cm⁻¹; 0.46 and −0.01 at 581 cm⁻¹; 0.23 and −0.12 at 595 cm⁻¹. Any other figure for such a line is the mean of the two sides', and counts as no value.", "A separate calculation of its harmonic spectrum, by frozen waves, found no imaginary mode at its own wavevectors.", "The remaining notes are on the crystal's structure and ground state.", "The crystal lies 14 meV per atom above another structure of this formula, one built by analogy with a form of Nb₂O₅, in space group C2/c."]}, "run_times": {"this_property": ["r²SCAN relaxation in a fixed cell, 8 runs (14 atoms, 196 k-points): from 6 s (1 step) to 13 s (5 steps) on 16 vCPUs, summing to 87 s.", "r²SCAN DFPT Γ-point phonons with their ground state, 3 runs (14 atoms, 50 k-points): 17 to 23 s each on 16 vCPUs (AMD EPYC), summing to 61 s.", "Together these used 39 vCPU-minutes."]}}